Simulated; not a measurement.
{"formula": "BaSi7N10", "space_group": "Pc", "property": "large polarons", "method": {"name": "r²SCAN, by Fröhlich's model and Feynman's solution of it, from the band masses, the Born charges and the vibrations at Γ", "program": "dft", "known_error": "In our tests on six simple semiconductors and halides, the electrons' coupling lay within 20% of the value that follows from measurements in five (listed by Devreese, arXiv:cond-mat/0004497) and was half of it in CuCl (whose measured phonon we took from memory), and holes, edges of d or f bands and compounds of Pb, Bi or Po weren't tested."}, "notes": ["Masses are in electron masses, at the polar phonons' energy from each band edge, and α is the Fröhlich coupling. The model leaves out short-range forces, which can trap a carrier whatever its α.", "Here k is in the reciprocal vectors of the cell that is given.", "The remaining notes are on the crystal's structure and ground state.", "The gap in r²SCAN is typically 20 to 30% too narrow, by our tests."], "structure": {"cell": {"a": 6.873, "b": 6.718, "c": 9.626, "beta": 106.22}, "sites": [["Ba", "2a", 0.0003, 0.0947, 0.0009], ["Si", "2a", 0.1103, 0.3759, 0.3648], ["Si", "2a", 0.2932, 0.3655, 0.6798], ["Si", "2a", 0.4202, 0.0269, 0.3442], ["Si", "2a", 0.476, 0.3713, 0.9851], ["Si", "2a", 0.603, 0.0276, 0.6563], ["Si", "2a", 0.6635, 0.3814, 0.2888], ["Si", "2a", 0.8508, 0.3939, 0.5996], ["N", "2a", 0.0718, 0.3885, 0.5407], ["N", "2a", 0.2154, 0.159, 0.3417], ["N", "2a", 0.2559, 0.4156, 0.8487], ["N", "2a", 0.3913, 0.1324, 0.6963], ["N", "2a", 0.4616, 0.4629, 0.1487], ["N", "2a", 0.5137, 0.1171, 0.0003], ["N", "2a", 0.6379, 0.1307, 0.307], ["N", "2a", 0.6744, 0.4996, 0.9486], ["N", "2a", 0.8009, 0.1678, 0.6546], ["N", "2a", 0.881, 0.4223, 0.2352]], "relaxed_in": "r²SCAN", "starting_structure": "a calculated one from the Materials Project"}, "values": {"electron_frohlich_coupling": 2.76, "electron_polaron_binding_meV": 149, "electron_polaron_mass_m_e": 1.4, "hole_frohlich_coupling": 5.13, "hole_polaron_binding_meV": 289, "hole_polaron_mass_m_e": null, "mean_longitudinal_polar_phonon_meV": 53}, "ground_state": {"method": "r²SCAN", "program": "dft", "energy_above_hull_meV_per_atom": 0, "magnetic_order": "none"}, "notes_on_the_results": {"notes": ["ε∞ is 4.08 and ε₀ is 11.8, and 1/ε∞ − 1/ε₀, as a mean over directions, is 0.160. The longitudinal polar modes that screen most lie between 11 and 150 meV. One mean stands for them only roughly.", "Electrons, at Γ: the conductivity mass is 0.77, and α uses ⟨√m⟩² = 0.83. Summed over the polar modes, α is 2.76, and with a mean phonon of 52 meV the length √(ħ/2mω) is 9.4 Å. The polaron is bound by 149 meV, and its mass is 1.4. By direction and band, the masses run from about 0.53 to 2.0 or more, so one mass stands for them only roughly.", "Holes, at the zone-boundary point k = (0.5, 0.5, 0): the conductivity mass is 2.6, and α uses ⟨√m⟩² = 2.9. Summed over the polar modes, α is 5.13, and with a mean phonon of 52 meV the length √(ħ/2mω) is 5.0 Å. The polaron is bound by 289 meV, and its mass is 19. With the band's anisotropy, the coupling adds to the polaron's mass, to first order, as α = 6.68 would in a round band. By direction and band, the masses run from about 1.4 to 10 or more, so one mass stands for them only roughly. The polaron's mass counts as no value, since at so strong a coupling it rises steeply with any error in α, and the carrier may trap itself.", "Each band within 0.12 eV of an edge is calculated out to 0.4 Å⁻¹ from it, and interpolated smoothly between the calculated directions. The conductivity mass is from the carriers' mean squared speed in those bands, by Boltzmann's weights. Their kT is set to two fifths of the phonons' energy, so that a parabolic band's current would be carried at that energy.", "For the coupling and the range of masses, a band is taken as a parabola in each direction, which understates α and the polaron's mass where it flattens further out. Where it doesn't reach the phonons' energy, the parabola is fitted where it comes nearest to that, and is rough. In the coupling, a split-off band counts by its Boltzmann factor at 300 K, or is left out if it's over 0.04 eV away and flat in some direction. A polaron's mass is the conductivity mass times the factor that Feynman's whole solution gives for the ellipsoid that best fits its band."]}, "run_times": {"this_property": ["r²SCAN DFPT Γ-point phonons, permittivity and Born charges with their ground state (36 atoms, 24 k-points, further k-points of its own for the field's response): 1.8 min on 16 vCPUs (AMD EPYC).", "r²SCAN single point with band energies, 2 runs (36 atoms, 24 k-points, bands at 105 k-points): 39 to 44 s each on 16 vCPUs (AMD EPYC).", "r²SCAN single point with band energies (36 atoms, 24 k-points, bands at 1 k-point): 25 s on 4 vCPUs (AMD EPYC).", "Together these used 53 vCPU-minutes."]}}